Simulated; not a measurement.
{"formula": "InSiSe3", "space_group": "P-31m", "property": "dielectric response", "method": {"name": "r²SCAN perturbation theory for the field, and r²SCAN+rVV10 finite displacements for the vibrations, at 0 K", "program": "dft", "known_error": "In our tests against measurements, in r²SCAN, electronic permittivities of main-group and closed-shell compounds were typically 4% too high (65 crystals), and static ones under 20 were 4% off (85, mostly measured at room temperature)."}, "notes": ["In our tests on crystals that have gaps under 1.5 eV and no Pb or Bi, the electronic permittivity was up to 40% off.", "The indices and the reflectance, at normal incidence, hold well below the gap and above the vibrations, and the polarisability is by Clausius and Mossotti's relation. A single permittivity is a mean over directions, and the single index and the reflectance follow from the mean electronic permittivity. The principal indices are listed lowest first, and the birefringence is their spread.", "Tensors have x along a and y in the plane of a and b, and a Born tensor is that of the atom at its site's listed position, with a row for each direction of the field.", "The listed frequencies are harmonic, at Γ and transverse, with each degenerate set given once. Stability away from Γ wasn't calculated.", "The remaining notes are on the crystal's structure and ground state.", "The gap in r²SCAN+rVV10 is typically 20 to 30% too narrow, by our tests."], "values": {"static_permittivity": 13.2, "electronic_permittivity": 7.68, "ionic_permittivity": 5.5, "refractive_index": 2.77, "principal_refractive_indices": [2.395, 2.943, 2.943], "birefringence": 0.548, "reflectance_below_the_gap": 0.221, "electronic_polarisability_Å3_per_formula_unit": 20.6, "static_permittivity_tensor": [[16.6, 0, 0], [0, 16.6, 0], [0, 0, 6.36]], "electronic_permittivity_tensor": [[8.66, 0, 0], [0, 8.66, 0], [0, 0, 5.73]], "born_charges_e": [{"site": "In", "mean": 3.43, "tensor": [[4.14, 0, 0], [0, 4.14, 0], [0, 0, 1.99]]}, {"site": "Si", "mean": 1.89, "tensor": [[2.59, 0, 0], [0, 2.59, 0], [0, 0, 0.47]]}, {"site": "Se", "mean": -1.77, "tensor": [[-2.67, 0, 0.27], [0, -1.82, 0], [0.21, 0, -0.82]]}], "infrared_active_frequencies_cm-1": [100, 111, 129, 154, 200, 300, 416], "permittivity_that_each_adds": [2.07, 0.03, 2.26, 0.46, 0.14, 0.03, 0.49], "other_optical_frequencies_cm-1": [50, 80, 109, 137, 146, 147, 159, 167, 211, 413, 544], "highest_polar_longitudinal_frequency_cm-1": 434}, "structure": {"cell": {"a": 6.519, "c": 6.788}, "sites": [["In", "2c", "1/3", "2/3", 0], ["Si", "2e", 0, 0, 0.1677], ["Se", "6k", 0.3361, 0, 0.2608]], "relaxed_in": "r²SCAN+rVV10", "starting_structure": "a calculated one, made by putting other elements into a structure from the Materials Project or the Crystallography Open Database and relaxing it with the learned potential PET-OMat"}, "ground_state": {"method": "r²SCAN+rVV10", "program": "dft", "energy_above_hull_meV_per_atom": 0, "magnetic_order": "none"}, "notes_on_the_results": {"notes": ["Of the 5.50 that the ions add to the mean permittivity, 2.26 comes from the vibration at 129 cm⁻¹ (kinetic energy 79% Se and 21% In), 2.07 from that at 100 cm⁻¹ (49% Se and 44% In) and 0.49 from that at 416 cm⁻¹ (82% Si and 18% Se). The polar vibrations' mean frequency, weighted by what each adds and taken over inverse squares, is 122 cm⁻¹.", "The lowest optical vibration's kinetic energy is 63% In and 37% Se, and the highest one's 98% Si.", "The structure's symmetry forbids piezoelectricity."]}, "run_times": {"this_property": ["r²SCAN+rVV10 finite-difference Γ-point phonons with their ground state (10 atoms, 4×4×4 k-mesh): 2.5 min on 16 vCPUs (AMD EPYC).", "r²SCAN DFPT permittivity and Born charges with their ground state (10 atoms, 4×4×4 k-mesh, 6×6×6 k-mesh for the field's response in a reduced basis): 80 s on 16 vCPUs (AMD EPYC).", "Together these used 62 vCPU-minutes."]}}